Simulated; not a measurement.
{"formula": "BaInBi3", "space_group": "Pmn2_1", "property": "plasma frequency and Fermi velocity", "method": {"name": "r²SCAN+rVV10", "program": "The DFT code and BoltzTraP2 26.3.1", "known_error": "In our tests on 28 metals, its plasma frequencies missed the measured ones by 13% in the median and were mostly too high, most of all in the magnets Fe and FeSn, at 1.7 and 2.6 times the measured."}, "notes": ["BoltzTraP2 interpolated the bands from 1810 irreducible k-points. The sums over the Fermi surface are at 300 K, without spin–orbit coupling. The plasma frequency is Drude's, unscreened. All electrons are taken to have one mean free path λ, which isn't calculated. Correlations that make electrons heavier are left out."], "caution": "The crystal's structure or ground state is in some doubt; see the notes after the results.", "structure": {"cell": {"a": 7.193, "b": 6.814, "c": 7.259}, "sites": [["Ba", "2a", 0, 0.188, 0], ["In", "2a", 0, 0.6399, 0.2816], ["Bi", "2a", 0, 0.9392, 0.5757], ["Bi", "4b", 0.2293, 0.6868, 0.919]], "relaxed_in": "r²SCAN+rVV10", "starting_structure": "a calculated one from the Alexandria database"}, "values": {"plasma_frequency_eV": 3.24, "rms_fermi_velocity_1e5_m_per_s": 5.56, "resistivity_times_mean_free_path_1e-16_ohm_m2": 27.6, "lowest_plasma_frequency_eV": 2.78, "highest_plasma_frequency_eV": 3.46, "resistivity_times_mean_free_path_along_best_axis_1e-16_ohm_m2": 23.5, "resistivity_times_mean_free_path_along_worst_axis_1e-16_ohm_m2": 36.5}, "ground_state": {"method": "r²SCAN+rVV10", "program": "dft", "energy_above_hull_meV_per_atom": 118, "magnetic_order": "none"}, "notes_on_the_results": {"notes": ["The plasma frequency is 3.46 eV along c, 3.42 along a and 2.78 along b, with a root mean square of 3.24. On their own k-mesh, these sums have 0.46 states per eV and atom at the Fermi level.", "The resistivity times λ is 23.5 × 10⁻¹⁶ Ω m² along c, 25.7 along a and 36.5 along b, with a harmonic mean of 27.6.", "The remaining notes are on the crystal's structure and ground state.", "The crystal's relaxation moved far from the starting structure."]}, "run_times": {"this_property": ["r²SCAN+rVV10 single point with band energies, 9 runs (10 atoms, 128 k-points): from 16 s (bands at 112 k-points) to 3.0 min (bands at 1,810 k-points) on 16 vCPUs, summing to 11 min.", "BoltzTraP2, band interpolation and Boltzmann transport, 5 runs (10 atoms): from 3 s (5 bands, 45 irreducible k-points) to 16 s (6 bands, 1,810 irreducible k-points) on 4 vCPUs (Intel Xeon), summing to 32 s.", "Together these used 2.9 vCPU-hours."]}}